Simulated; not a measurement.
{"series": "On the (110) face of a copper(I) halide, a metal atom takes 1 acac in exchange for the surface's halide", "what_changes": "the compound", "about": "These values are gathered from the members' own records, and the series may have further members that aren't given here. A pair of members is compared in the methods that have both. The methods disagree on it if two put it in opposite orders, each by more than any stated margin, and it's otherwise too close to tell if one is within that margin. Signs are counted likewise. A percentage is null where the mean size is within the margin. Agreement between methods doesn't show that they're right.", "quantities": [{"quantity": "the energy to take up the last ligand from its acid, in eV"}, {"quantity": "the energy for the atom to leave with its ligands, in eV"}, {"quantity": "the energy of the whole removal from this site, in eV"}, {"quantity": "the energy of the whole removal from the bulk crystal, in eV", "methods_and_checks": ["A model of a step in thermal atomic layer etching. Materials and reagents are varied systematically, so this pair needn't be a known or workable etch. Each value is the energy of its equation's right side less the left, so a large positive one is a very unfavourable step. What isn't in square brackets is a gas. Each gas is the one written molecule, though some would condense or form dimers, as those of Al and Ga do strongly. Plane-wave PAW DFT, with no zero-point terms. Learned potentials proposed the structures, r²SCAN+rVV10 converged them, and any other method is a single point on those. RPBE has no dispersion term, so can put a state that dispersion binds, as it does a large adsorbed molecule, far too high. This sort missed our check against the temperatures at which chlorosilanes and TiCl₄ begin to etch fluoride powders, which tests only an order. Over 17 cases, the energy of an atom's whole removal from one flat face in r²SCAN+rVV10 put 28 of 38 like pairs (74%) in the measured order, where the mark was 75% and chance gives 50%. Those cases rest on seven slabs, and no other ligand or sort of surface was tested. With two or more ligands on the atom, one search alone can miss a far lower form. "], "members": [{"member": "CuBr", "note": "[Cu's share of the crystal] + Hacac → Cu(acac) + HBr. Its own record lists a doubt.", "r²SCAN+rVV10": 2.92, "HSE06-D3(BJ)": 3.19, "rev-vdW-DF2": 2.57, "RPBE": 1.91, "ωB97M-V": 2.84}, {"member": "CuCl", "note": "[Cu's share of the crystal] + Hacac → Cu(acac) + HCl. Its own record lists a doubt.", "r²SCAN+rVV10": 2.73, "HSE06-D3(BJ)": 2.88, "rev-vdW-DF2": 2.37, "RPBE": 1.68, "ωB97M-V": 2.59}], "agreement": {"margin": 0.03, "all methods but RPBE": {"on_each_member's_sign": {"agree": 2, "disagree": 0}, "on_each_pair's_order": {"agree": 1, "disagree": 0}}, "all methods": {"on_each_member's_sign": {"agree": 2, "disagree": 0}, "on_each_pair's_order": {"agree": 1, "disagree": 0}}, "HSE06-D3(BJ) against r²SCAN+rVV10": {"on_each_member's_sign": {"agree": 2, "disagree": 0}, "on_each_pair's_order": {"agree": 1, "disagree": 0}, "mean_difference": 0.21, "mean_absolute_difference_as_percent_of_the_mean_size": 7.4, "mean_absolute_difference_in_changes_between_members_as_percent_of_their_mean_size": 63.2}, "rev-vdW-DF2 against r²SCAN+rVV10": {"on_each_member's_sign": {"agree": 2, "disagree": 0}, "on_each_pair's_order": {"agree": 1, "disagree": 0}, "mean_difference": -0.355, "mean_absolute_difference_as_percent_of_the_mean_size": 12.6, "mean_absolute_difference_in_changes_between_members_as_percent_of_their_mean_size": 5.3}, "ωB97M-V against r²SCAN+rVV10": {"on_each_member's_sign": {"agree": 2, "disagree": 0}, "on_each_pair's_order": {"agree": 1, "disagree": 0}, "mean_difference": -0.11, "mean_absolute_difference_as_percent_of_the_mean_size": 3.9, "mean_absolute_difference_in_changes_between_members_as_percent_of_their_mean_size": 31.6}, "RPBE against r²SCAN+rVV10": {"on_each_member's_sign": {"agree": 2, "disagree": 0}, "on_each_pair's_order": {"agree": 1, "disagree": 0}, "mean_difference": -1.03, "mean_absolute_difference_as_percent_of_the_mean_size": 36.5, "mean_absolute_difference_in_changes_between_members_as_percent_of_their_mean_size": 21.1}}}]}